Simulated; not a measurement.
{"material": "amorphous Be₀.₇La₀.₃O₁.₁₅ on GaN", "family": "amorphous insulators on GaN and silicon carbide", "design": {"channel": "GaN", "host": "Be", "guest": "La", "share": 0.3, "nitrogen": 0}, "what": "band alignment of amorphous Be₀.₇La₀.₃O₁.₁₅ on GaN(0001)", "method": "The line-up is the mean of 10 stacks in r²SCAN, and the insulator's edges are the median of 6 vibrating cells in dielectric-dependent PBE0. All were quenched with the learned potential PET-MAD. The channel's edges are HSE06's, with spin–orbit coupling. The code is our DFT code, but for the channel's lattice and spin–orbit shift and the permittivity, which are VASP's. The interfaces are abrupt, with no interlayer. A stack has a gap if r²SCAN gives it over 0.3 eV at its one k-point. The others are averaged in, and the barriers are unsound if they are the majority. The optical permittivity is from r²SCAN in VASP.", "check_against_measurements": {"summary": "Barriers for holes were compared with 18 photoemission values from three groups, mostly of simple oxides on GaN. A change of insulator within one group's values was 0.63 eV off, against 1.03 eV for predicting no change, but among the metal oxides alone it was hardly better than predicting no change. Barriers for electrons failed the same check (1.6 eV off, no better than no change), and oxynitrides, the interface's own dipole and the other properties are unchecked.", "properties": {"barrier for holes": {"bar": "missed, with an error in a change of 0.63 eV, where 0.5 was allowed and predicting no change gives 1.03", "least_change_taken_as_resolved": "0.65 eV"}}, "failed": {"barrier for electrons": "an error in a change of 1.63 eV, against a bar of 0.50 and 1.60 for predicting no change"}}, "known_limit": "Against 12 measured cases on GaN and SiC, ten of this method's conduction edges were within about 0.8 eV, as often high as low. MgO's was about 3 eV too low, and that of an oxide of Al and Ti 1.5 eV too high. So a change in the barrier for electrons between insulators was no better than predicting none.", "caveats": ["By our own rule, a cell is partly crystallised if its cations' strongest Bragg peak is over half a perfect crystal's. Glassy ones have 0.15 to 0.4 of it, and some lie between.", "The hybrid's gaps of these glasses can miss those of real films by about 2 eV either way. Silica's is 9.9 eV against a measured 8.9 (Afanas'ev and Stesmans, 2000), and MgO's barriers on GaN are 2.3 eV for holes and 0.1 for electrons, against a measured 1.2 and 2.8 (Supardan and colleagues, 2019)."], "percent_of_stacks_with_a_gap": 100.0, "channel_gap_ev": 3.154, "values": {"electron_barrier_ev": 2.106, "hole_barrier_ev": 1.317, "insulator_gap_ev": 6.578, "density_g_cm3": 4.522, "optical_permittivity": 3.423}, "standard_errors_of_sampling": {"electron_barrier_ev": 0.088, "hole_barrier_ev": 0.094, "insulator_gap_ev": 0.121, "density_g_cm3": 0.032, "optical_permittivity": 0.024}, "partly_crystallised_but_counted_with_the_rest": {"stacks": "0 of 10", "cells_of_the_glass": "0 of 6"}, "definitions": "The barrier for holes is the channel's valence edge less the insulator's, and that for electrons is the insulator's conduction edge less the channel's. By our own rule, the glass's valence edge passes over one filled level for every 20 anions, which in oxides usually puts it 0.2 to 0.7 eV under the highest, and with nitrogen can put it further. Its conduction edge passes over up to as many empty levels that are spread over fewer than ten atoms.", "run_times": ["r²SCAN and HSE06 on the channel's crystal in our DFT code (4 atoms): 11 s on 16 vCPUs (Intel Xeon).", "melt, quench and vibrations of the glass with PET-MAD, 6 runs (129 atoms): 2,774 to 3,009 s each on 4 vCPUs (AMD EPYC).", "r²SCAN relaxation of the glass in our DFT code, 6 runs (129 atoms): 213 to 464 s each on 16 vCPUs (AMD EPYC, Intel Xeon).", "levels of the glass in our DFT code, once with HSE06 and twice with dielectric-dependent PBE0, 6 runs (129 atoms): 229 to 921 s each on 16 vCPUs (AMD EPYC, Intel Xeon).", "melt and quench of the insulator on the channel with PET-MAD, 10 runs (306 atoms): 874 to 2,313 s each on 16 vCPUs (AMD EPYC, Intel Xeon).", "r²SCAN relaxation of the stack in our DFT code, 10 runs (396 atoms): 317 to 1,537 s each on 16 vCPUs (AMD EPYC, Intel Xeon)."]}